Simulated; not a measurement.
{"formula": "ZnScF5", "space_group": "C2/c", "property": "spin–orbit splittings at the band edges", "method": {"name": "r²SCAN with spin–orbit coupling", "program": "dft", "known_error": "In our tests on 11 semiconductors with no atom heavier than tellurium, r²SCAN's split-off energies were typically 5% under the measured ones (in Carrier and Wei, arXiv:cond-mat/0403409), while its gaps are usually too narrow, and its spin splittings have had only one test against measurement (Sakano et al., arXiv:1205.3005)."}, "notes": ["The bands, and so the gap, were made self-consistent with spin–orbit coupling, with no atom moved.", "The crystal has an inversion, which with time reversal keeps every level twofold, so no band's spins are split.", "The remaining notes are on the crystal's structure and ground state.", "The gap of a halide in r²SCAN is typically 25 to 35% too narrow, by our tests."], "caution": "The crystal's structure or ground state is in some doubt; see the notes after the results.", "values": {"r²SCAN_gap_without_the_coupling_eV": 6.19, "r²SCAN_gap_with_the_coupling_eV": 6.18, "valence_top_at": "Γ", "conduction_bottom_at": "Γ", "valence_spin_splitting_meV": 0, "valence_spin_splitting_coefficient_α_eV_Å": 0, "conduction_spin_splitting_meV": 0, "conduction_spin_splitting_coefficient_α_eV_Å": 0}, "structure": {"cell": {"a": 8.631, "b": 6.318, "c": 7.727, "beta": 117.02}, "sites": [["Zn", "4e", 0, 0.5181, 0.25], ["Sc", "4a", 0, 0, 0], ["F", "4e", 0, 0.8875, 0.25], ["F", "8f", 0.0319, 0.3033, 0.4527], ["F", "8f", 0.2448, 0.445, 0.8562]], "relaxed_in": "r²SCAN", "starting_structure": "a calculated one from the Alexandria database"}, "ground_state": {"method": "r²SCAN", "program": "dft", "energy_above_hull_meV_per_atom": 63, "magnetic_order": "none"}, "notes_on_the_results": {"notes": ["Without the coupling, neither edge is a threefold level that lies clear of the other bands, so no split-off energy is given.", "The remaining notes are on the crystal's structure and ground state.", "The crystal's relaxation moved far from the starting structure."]}, "run_times": {"this_property": ["r²SCAN+SOC single point with band energies (14 atoms, 60 k-points, with a search for the band edges over many further k-points): 13 s on 16 vCPUs (AMD EPYC)."]}}